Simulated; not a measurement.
{"formula": "Y2ZnIn3", "space_group": "P6_3/mmc", "property": "relaxed structure and formation energy", "method": {"name": "r²SCAN", "program": "dft", "known_error": "On alloys and other crystals with few anions or none in our tests, it missed measured formation enthalpies by 0.05 eV per atom and volumes by 1.5% on average. Its competing phases and elements may have used any of our builds. Put on one zero, their energies agreed within 0.13 meV per atom in nine of ten, but about one magnetic run in fifty ended in another state."}, "notes": ["A learned potential took the relaxation's first steps, and DFT finished it. No distortion of lower symmetry was looked for, except any that an order of spins or orbitals brings, so the crystal may be unstable against one.", "The hull is built from a list of measured and predicted phases of these elements, in the same method. Most of those were relaxed by a learned potential and then loosely by DFT, which in a few left the potential's cell as it was.", "In our tests the cohesive energies of 22 transition metals missed by 0.4 eV per atom on average, and a compound carries its elements' errors in proportion.", "The states at the Fermi level are averaged over about 0.1 eV.", "A label such as In1 counts that element's sites, in the structure's order.", "The formation energy is relative to hcp Y (ferromagnetic in r²SCAN, unlike the real metal; the moments lower that metal by about 40 meV per Y atom), hcp Zn and tetragonal In.", "Our list of phases has no other structure of this formula, so none was compared."], "structure": {"cell": {"a": 4.74, "c": 14.806}, "sites": [["Y", "4e", 0, 0, 0.1301], ["Zn", "2c", "1/3", "2/3", 0.25], ["In", "2d", "1/3", "2/3", 0.75], ["In", "4f", "1/3", "2/3", 0.0218]], "relaxed_in": "r²SCAN", "before_relaxation": {"source": "a calculated one, made by putting other elements into a structure from the Materials Project or the Crystallography Open Database and relaxing it with the learned potential PET-OMat", "space_group": "P6_3/mmc", "cell": {"a": 4.777, "c": 14.821}, "sites": [["Y", "4e", 0, 0, 0.1303], ["Zn", "2c", "1/3", "2/3", 0.25], ["In", "2d", "1/3", "2/3", 0.75], ["In", "4f", "1/3", "2/3", 0.0253]]}}, "values": {"formation_energy_eV_per_atom": -0.542, "energy_above_hull_meV_per_atom": 50, "cohesive_energy_eV_per_atom": 3.36, "band_gap_eV": 0.0, "states_at_fermi_level_per_eV_per_atom": 0.43, "unenhanced_sommerfeld_coefficient_mJ_per_K2_per_mol_of_atoms": 1.01, "density_g_per_cm3": 6.77, "volume_Å3_per_atom": 24.01, "magnetic_order": "none", "dimensions_of_bonding": 3, "is_polar": false, "nearest_neighbours_Å": {"Zn–In": 2.74, "In–In": 2.81, "Y–In": 3.17}, "neighbours": {"Y": "9 In (3 at 3.17, 3 at 3.26 and 3 at 3.54 Å), 3 Zn at 3.26 Å and 2 Y at 3.55 and 3.85 Å", "Zn": "5 In (3 at 2.74 and 2 at 3.38 Å) and 6 Y at 3.26 Å", "In1": "3 Zn at 2.74 Å and 6 Y at 3.26 Å", "In2": "3 In at 2.81 Å, 6 Y (3 at 3.17 and 3 at 3.54 Å) and 1 Zn at 3.38 Å"}, "lowest_mixture_of_other_formulas": [{"formula": "YZnIn", "space_group": "P6_3mc", "share_of_atoms": 0.5, "formation_energy_eV_per_atom": -0.593, "structure_is_by_analogy": true}, {"formula": "Y3In5", "space_group": "Pnma", "share_of_atoms": 0.333, "formation_energy_eV_per_atom": -0.621, "structure_is_from": "the Materials Project"}, {"formula": "YIn3", "space_group": "Pm-3m", "share_of_atoms": 0.167, "formation_energy_eV_per_atom": -0.528, "structure_is_from": "the Materials Project"}], "energy_above_that_mixture_meV_per_atom": 50}, "notes_on_the_results": {"notes": ["No lower state came from starting with parallel or opposed spins."]}, "run_times": {"relaxation_and_ground_state": ["The learned potential PET-MAD, first guess at the structure, which DFT may not use (12 atoms): 11 s on 4 vCPUs (AMD EPYC).", "r²SCAN single point, 8 runs (12 atoms): from 9 s (192 k-points, light settings) to 31 s (192 k-points, spin-polarised, light settings) on 4 vCPUs (AMD EPYC), summing to 2.7 min.", "r²SCAN single point, 3 runs (spin-polarised, light settings): from 12 s (12 atoms, 192 k-points) to 20 s (24 atoms, 96 k-points) on 16 vCPUs, summing to 49 s.", "r²SCAN relaxation, 2 runs (12 atoms, 6 steps): 12 s (192 k-points) and 18 s (484 k-points) on 16 vCPUs (AMD EPYC).", "r²SCAN single point with band energies (12 atoms, 243 k-points, bands at 90 k-points): 11 s on 16 vCPUs (Intel Xeon).", "Together these used 35 vCPU-minutes."]}}